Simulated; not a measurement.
{"formula": "NaAl(SeO4)2", "space_group": "C2/m", "property": "relaxed structure and formation energy", "method": {"name": "r²SCAN", "program": "dft", "known_error": "On oxides and halides in our tests, it missed measured formation enthalpies by 0.07 eV per atom and volumes by 1% on average. Its competing phases and elements may have used any of our builds. Put on one zero, their energies agreed within 0.13 meV per atom in nine of ten, but about one magnetic run in fifty ended in another state."}, "notes": ["A learned potential took the relaxation's first steps, and DFT finished it. No distortion of lower symmetry was looked for, except any that an order of spins or orbitals brings, so the crystal may be unstable against one.", "The hull is built from a list of measured and predicted phases of these elements, in the same method. Most of those were relaxed by a learned potential and then loosely by DFT, which in a few left the potential's cell as it was.", "A label such as O1 counts that element's sites, in the structure's order.", "The formation energy is relative to bcc Na, fcc Al, trigonal Se and O₂ molecules.", "Our list of phases has no other structure of this formula, so none was compared.", "The gap in r²SCAN is typically 20 to 30% too narrow, by our tests."], "values": {"formation_energy_eV_per_atom": -1.458, "energy_above_hull_meV_per_atom": 0, "cohesive_energy_eV_per_atom": 4.16, "band_gap_eV": 4.02, "gap_is_direct": false, "least_direct_gap_eV": 4.28, "density_g_per_cm3": 3.68, "volume_Å3_per_atom": 12.62, "magnetic_order": "none", "dimensions_of_bonding": 3, "is_polar": false, "nearest_neighbours_Å": {"Se–O": 1.6, "Al–O": 1.85, "Na–O": 2.43}, "neighbours": {"Na": "10 O (2 at 2.43, 4 at 2.52 and 4 at 3.18 Å)", "Al": "6 O (2 at 1.85 and 4 at 1.92 Å) [AlO₆ octahedron, angles 86 to 94°]", "Se": "4 O (1 at 1.60, 1 at 1.64 and 2 at 1.66 Å) [SeO₄ tetrahedron, angles 107 to 117°]", "O1": "1 Se at 1.64 Å and 1 Al at 1.85 Å (Se–O–Al 137°)", "O2": "1 Se at 1.60 Å and 3 Na (1 at 2.43 and 2 at 3.18 Å)", "O3": "1 Se at 1.66 Å, 1 Al at 1.92 Å (Se–O–Al 133°) and 1 Na at 2.52 Å"}, "shortest_distances_of_other_pairs_Å": {"Na–Se": 3.47, "Na–Al": 3.54}, "lowest_mixture_of_other_formulas": [{"formula": "Al2(SeO4)3", "space_group": "R-3", "share_of_atoms": 0.708, "formation_energy_eV_per_atom": -1.421, "structure_is_from": "the Materials Project"}, {"formula": "Na2SeO4", "space_group": "Fddd", "share_of_atoms": 0.292, "formation_energy_eV_per_atom": -1.49, "structure_is_from": "the Materials Project"}], "energy_above_that_mixture_meV_per_atom": -16}, "structure": {"cell": {"a": 8.071, "b": 5.309, "c": 7.074, "beta": 92.5}, "sites": [["Na", "2a", 0, 0, 0], ["Al", "2c", 0, 0, 0.5], ["Se", "4i", 0.3639, 0, 0.7181], ["O", "4i", 0.2288, 0, 0.5375], ["O", "4i", 0.2912, 0, 0.9256], ["O", "8j", 0.0164, 0.2477, 0.3039]], "relaxed_in": "r²SCAN", "before_relaxation": {"source": "a calculated one, made by putting other elements into a structure from the Materials Project or the Crystallography Open Database and relaxing it with the learned potential PET-OMat", "space_group": "C2/m", "cell": {"a": 8.248, "b": 5.371, "c": 7.337, "beta": 91.22}, "sites": [["Na", "2a", 0, 0, 0], ["Al", "2c", 0, 0, 0.5], ["Se", "4i", 0.3581, 0, 0.7123], ["O", "4i", 0.2257, 0, 0.5363], ["O", "4i", 0.2834, 0, 0.9165], ["O", "8j", 0.021, 0.2467, 0.3086]]}}, "notes_on_the_results": {"notes": ["Through its 10 O, Na shares edges with 6 Na, 2 Al and 4 Se, and corners with 2 Se. Through its 6 O, Al shares edges with 2 Na, and corners with 6 Se. Through its 4 O, Se shares edges with 2 Na, and corners with 1 Na and 3 Al.", "The relaxed crystal is itself among the listed phases, one from OQMD.", "No moments survive from a start with parallel spins.", "The band gap is indirect, from the zone-boundary point k = (1, 0, 0) to Γ. The least direct gap lies at a point near k = (0.05, 0, −0.09). Here k is in the reciprocal axes of the conventional cell."]}, "run_times": {"relaxation_and_ground_state": ["The learned potential PET-MAD, first guess at the structure, which DFT may not use (12 atoms): 11 s on 4 vCPUs (Intel Xeon).", "r²SCAN single point, 2 runs (12 atoms): 18 s (288 k-points) and 19 s (60 k-points, spin-polarised) on 4 vCPUs (Intel Xeon).", "r²SCAN relaxation (12 atoms, 60 k-points, 6 steps): 19 s on 4 vCPUs (Intel Xeon Platinum 8488C).", "r²SCAN single point with band energies (12 atoms, 60 k-points, bands at 129 k-points): 11 s on 16 vCPUs (Intel Xeon).", "r²SCAN single point with band energies, 2 runs (12 atoms, 60 k-points): 5 s (bands at 10 k-points) and 14 s (bands at 30 k-points) on 4 vCPUs.", "Together these used 8.7 vCPU-minutes."]}}